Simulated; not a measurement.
{"formula": "C8H2Mn2O6", "space_group": "R-3", "property": "band gap", "method": {"name": "HSE06, without phonons or spin–orbit coupling", "program": "dft", "known_error": "In our tests on eight chalcogenides of divalent manganese, HSE06 missed the measured gap by 0.3 eV on average, and was about 1 eV too narrow in the one oxide."}, "notes": ["Whether the gap is direct is judged in the zone of the magnetic cell, which is twice as large as the crystal's primitive cell and folds its bands.", "Excitations within a partly filled d shell can absorb light far below this gap.", "The remaining notes are on the crystal's structure and ground state.", "r²SCAN+rVV10 can choose the wrong magnetic order, or give one to a crystal that really has none."], "structure": {"cell": {"a": 26.201, "c": 7.004}, "sites": [["Mn", "18f", 0.0276, 0.3822, 0.3642], ["H", "18f", 0.0287, 0.5254, 0.6638], ["C", "18f", 0.0067, 0.4605, 0.8815], ["C", "18f", 0.0099, 0.5548, 0.9243], ["C", "18f", 0.016, 0.4222, 0.748], ["C", "18f", 0.016, 0.5144, 0.8118], ["O", "18f", 0.0082, 0.3728, 0.8105], ["O", "18f", 0.0203, 0.6057, 0.8445], ["O", "18f", 0.0312, 0.4383, 0.5779]], "relaxed_in": "r²SCAN+rVV10", "starting_structure": "a measured one from the Crystallography Open Database"}, "values": {"band_gap_eV": 2.85, "gap_type": "indirect, but nearly direct", "least_direct_gap_eV": 2.87}, "ground_state": {"method": "r²SCAN+rVV10", "program": "dft", "energy_above_hull_meV_per_atom": 270, "band_gap_eV": 1.73, "magnetic_order": "antiferromagnetic"}, "run_times": {"this_property": ["HSE06 single point (108 atoms, 2 k-points, spin-polarised): 76 s on 32 vCPUs (AMD EPYC)."]}}